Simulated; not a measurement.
{"material": "ScAl₃ on AlGaN₂(0001)", "family": "contacts to nitride semiconductors", "design": {"semiconductor": "AlGaN2", "face": "(0001)", "contact": "ScAl3"}, "name": "ScAl₃ on AlGaN₂(0001)", "semiconductor": "AlGaN2", "semiconductor_face": "(0001)", "contact": "ScAl3", "contact_structure": "Cu₃Au type", "contact_space_group": "Pm-3m", "spin": "none, so any magnetic order is left out", "terminating_element": null, "segregated_element": null, "method": "Periodic cells of alternating semiconductor and contact, each with two interfaces and its own orientation of the contact, which takes the strain. The learned potential PET-MAD chose each cell's endings and arrangement. Our DFT code then relaxed all but the semiconductor's middle in r²SCAN (PAW, 480 eV). A barrier joins r²SCAN's Fermi level to the bulk's HSE06 band edges through the electrostatic potential in that middle, with spin–orbit coupling in the valence edge. It is the named face's, and the interface energy is the mean of that face's and the opposite one's. The interface energy is against the bulk semiconductor and the strained contact, whose strain energy is the learned potential's, at the chemical potentials given, which are in the middle of any range that is left free, and against the pure element for any added atoms. That with no reservoir has each cell at the potentials that favour it least, of those that the two crystals allow with the difference between the two mixed elements held as given. A relaxation has settled once its forces are under 0.12 eV/Å and the next step promises under 0.03 eV, or once they are under 0.35 eV/Å and two steps have gained under 0.03 eV.", "check_against_measurements": {"summary": "This method failed its comparison with measurements on such contacts. Against published electron barriers of 13 contacts on GaN and AlN, it was 1.16 eV off (root mean square), though studies of n-type and p-type layers differ by more than that among themselves. Within one study, the difference between two contacts was 1.00 eV off, which is worse than the 0.42 eV of predicting none. AlGaN₂, BN, most compounds and interface energies are unchecked. That comparison came before the search was made to favour stoichiometric faces, and a rerun of most of its cases was still worse than predicting none. The calculated gaps of GaN and AlN are 3.15 and 5.61 eV, against a measured 3.43 (Liu et al., MRS Proceedings) and 6.02 (Physical Review B 82, 075208, 2010). So these values are this method's, and aren't known to be a real contact's.", "properties": {}}, "notes": ["across this face the ordered alloy is a stack of pure planes, and each face is tried with only three of its four endings, so which parent compound's layer the contact meets, and a surplus of up to a plane, needn't be a preference", "on this polar face the barrier is rough, as the potential's slope in the semiconductor's middle is followed in a straight line to the face", "every interface is clean and at 0 K; the search lets the outer 3 to 4 Å of each crystal mix, which for a reactive metal can take up most or all of the contact, as that may be only 11 Å thick", "the search is short and can miss the lowest arrangement, and the barriers have no image lowering or band bending", "the k-mesh is shifted to leave out the zone's centre, so states at a band's very edge aren't sampled; a negative barrier means that the Fermi level lies in the band, and its size is rough", "VASP supplied the band edges' small steps from the k-mesh to the true extrema, and the spin–orbit shift", "the two mixed elements' chemical potentials differ as the energies of formation of AlN and GaN do, or as nearly as the contact allows", "in choosing the cells, any more or less N than a stoichiometric face has was priced at whichever end of the semiconductor's range of chemical potentials favours it least", "AlGaN₂ is an ordered crystal, which stands for the alloy with equal parts", "the search could add or remove outer atoms, so the element that meets the contact needn't be the one that usually ends this face"], "caution": "Some of these results are doubtful; see the notes after them.", "electron_barrier_eV": 1.09, "hole_barrier_eV": 3.09, "hse06_band_gap_eV": 4.18, "interface_energy_J_per_m2": 1.04, "interface_energy_with_no_reservoir_J_per_m2": 1.04, "values_are": "means over the cells", "cells_without_a_result": 0, "barrier_standard_error_eV": 0.27, "barrier_standard_error_is": "from the 0.27 eV by which such a contact's cells usually scatter", "chemical_potentials_against_the_elements_eV": {"Al": -0.66, "Ga": 0.0, "N": -1.94, "Sc": 0.0}, "cells": [{"contact_face": "(110)", "contact_strains_percent": [2.6, -5.7], "area_angstrom2": 68.5, "formula": "Al73Ga33N73Sc16", "electron_barrier_eV": 1.09, "hole_barrier_eV": 3.09, "interface_energy_J_per_m2": 1.04, "rough_electron_barrier_at_the_opposite_face_eV": 1.01, "depth_of_the_deepest_atom_whose_bonding_differs_from_the_bulks_angstrom": 5.1, "k_mesh": [6, 2, 1], "largest_force_eV_per_angstrom": 0.063, "relaxation_settled": true, "thickest_mixed_layer_angstrom": 1.6, "contact_atoms": 57, "contact_atoms_over_3.6_angstrom_from_the_semiconductors": 31, "structure_from_the_learned_potential": {"lattice_angstrom": [[0.0, 5.448, 0.0], [-12.582, 0.0, 0.0], [-0.006, 1.564, 36.628]], "species": ["Sc", "Al", "Al", "Al", "Sc", "Sc", "Al", "Al", "Al", "Al", "Al", "N", "Sc", "Al", "Sc", "Sc", "Sc", "N", "N", "N", "N", "N", "N", "N", "N", "Ga", "Ga", "Ga", "Ga", "Ga", "Ga", "Ga", "Ga", "N", "N", "N", "N", "N", "N", "N", "N", "Al", "Al", "Al", "Al", "Al", "Al", "Al", "Al", "N", "N", "N", "N", "N", "N", "N", "N", "Ga", "Ga", "Ga", "Ga", "Ga", "Ga", "Ga", "Ga", "N", "N", "N", "N", "N", "N", "N", "N", "Al", "Al", "Al", "Al", "Al", "Al", "Al", "Al", "N", "N", "N", "N", "N", "N", "N", "N", "Ga", "Ga", "Ga", "Ga", "Ga", "Ga", "Ga", "Ga", "N", "N", "N", "N", "N", "N", "N", "N", "Al", "Al", "Al", "Al", "Al", "Al", "Al", "Al", "N", "N", "N", "N", "N", "N", "N", "N", "Ga", "Ga", "Ga", "Ga", "Ga", "Ga", "Ga", "Ga", "Al", "N", "Al", "Al", "N", "N", "N", "N", "N", "N", "Al", "Al", "Al", "Al", "N", "Al", "Al", "Al", "N", "N", "Al", "Al", "N", "N", "N", "Al", "N", "Al", "N", "N", "Sc", "Sc", "Sc", "Al", "Al", "Ga", "Al", "Al", "Al", "Al", "Al", "Al", "Al", "Al", "Al", "Sc", "Sc", "Sc", "Al", "Al", "Al", "Al", "Al", "Al", "Al", "Al", "Al", "Sc", "Sc", "Sc", "Al", "Al", "Al", "Al", "Al", "Al"], "cartesian_positions_angstrom": [[-6.311, 0.933, -15.527], [-6.281, 3.653, -15.44], [-10.441, 3.644, -15.371], [-2.23, 3.68, -15.292], [-1.73, 0.965, -14.926], [-10.962, 0.926, -14.797], [-8.385, 2.264, -14.189], [-8.36, 4.967, -14.183], [-4.277, 2.277, -14.097], [-4.292, 5.048, -14.061], [-0.074, 3.098, -13.783], [-0.095, 1.251, -13.535], [-6.311, 3.627, -12.419], [-12.572, 5.307, -12.384], [-9.958, 3.642, -12.272], [-2.957, 3.704, -11.924], [-7.943, 0.863, -11.841], [-4.706, 2.784, -10.685], [-6.374, 5.386, -10.644], [-7.842, 2.653, -10.608], [-9.408, 5.412, -10.577], [-3.136, 5.364, -10.566], [-1.635, 2.785, -10.559], [-10.962, 2.8, -10.549], [-0.003, 0.058, -10.521], [-0.016, 1.92, -9.97], [-3.149, 1.733, -9.915], [-4.753, 4.564, -9.853], [-6.186, 1.793, -9.869], [-11.028, 4.596, -9.8], [-9.509, 1.809, -9.785], [-7.877, 4.437, -9.778], [-1.543, 4.578, -9.762], [0.001, 1.838, -7.961], [-3.156, 1.806, -7.95], [-6.275, 1.798, -7.94], [-4.733, 4.538, -7.919], [-11.009, 4.56, -7.884], [-9.433, 1.807, -7.884], [-7.864, 4.513, -7.878], [-1.562, 4.556, -7.86], [-1.572, 2.718, -7.332], [-4.705, 2.719, -7.323], [-11.03, 2.73, -7.309], [-3.153, 0.006, -7.309], [0.002, 0.04, -7.299], [-6.287, 5.438, -7.3], [-7.851, 2.698, -7.295], [-9.437, 5.439, -7.28], [-9.434, -0.002, -5.42], [-11.012, 2.727, -5.437], [-6.292, 5.448, -5.436], [-7.858, 2.716, -5.432], [-3.154, 5.451, -5.439], [-4.719, 2.723, -5.45], [0.0, 0.012, -5.429], [-1.578, 2.722, -5.45], [-11.015, 4.543, -4.747], [-12.587, 1.824, -4.747], [-7.861, 4.536, -4.745], [-9.44, 1.818, -4.747], [-4.717, 4.538, -4.751], [-6.284, 1.814, -4.746], [-1.575, 4.541, -4.759], [-3.145, 1.818, -4.752], [-11.009, 4.54, -2.798], [-12.582, 1.816, -2.798], [-7.864, 4.54, -2.798], [-9.436, 1.816, -2.798], [-4.718, 4.54, -2.798], [-6.291, 1.816, -2.798], [-1.573, 4.54, -2.798], [-3.145, 1.816, -2.798], [-9.436, 0.0, -2.226], [-11.009, 2.724, -2.226], [-6.291, 5.448, -2.226], [-7.864, 2.724, -2.226], [-3.145, 5.448, -2.226], [-4.718, 2.724, -2.226], [0.0, 0.0, -2.226], [-1.573, 2.724, -2.226], [-9.436, 0.0, -0.334], [-11.009, 2.724, -0.334], [-6.291, 5.448, -0.334], [-7.864, 2.724, -0.334], [-3.145, 5.448, -0.334], [-4.718, 2.724, -0.334], [0.0, 0.0, -0.334], [-1.573, 2.724, -0.334], [-11.009, 4.54, 0.334], [-12.582, 1.816, 0.334], [-7.864, 4.54, 0.334], [-9.436, 1.816, 0.334], [-4.718, 4.54, 0.334], [-6.291, 1.816, 0.334], [-1.573, 4.54, 0.334], [-3.145, 1.816, 0.334], [-11.009, 4.54, 2.3], [-12.582, 1.816, 2.3], [-7.864, 4.54, 2.3], [-9.436, 1.816, 2.3], [-4.718, 4.54, 2.3], [-6.291, 1.816, 2.3], [-1.573, 4.54, 2.3], [-3.145, 1.816, 2.3], [-9.436, 0.0, 2.872], [-11.009, 2.724, 2.872], [-6.291, 5.448, 2.872], [-7.864, 2.724, 2.872], [-3.145, 5.448, 2.872], [-4.718, 2.724, 2.872], [0.0, 0.0, 2.872], [-1.573, 2.724, 2.872], [-9.441, -0.012, 4.787], [-10.971, 2.767, 4.758], [-6.293, 5.424, 4.791], [-7.856, 2.709, 4.795], [-3.144, 5.436, 4.788], [-4.729, 2.71, 4.795], [-0.002, 0.029, 4.773], [-1.613, 2.766, 4.76], [-11.034, 4.581, 5.447], [-12.584, 1.873, 5.425], [-7.872, 4.526, 5.44], [-9.433, 1.796, 5.395], [-4.712, 4.526, 5.44], [-6.292, 1.786, 5.435], [-1.551, 4.581, 5.447], [-3.152, 1.796, 5.396], [-6.292, 5.353, 7.984], [-6.292, 1.737, 7.443], [-11.202, 2.583, 7.571], [-1.386, 2.586, 7.58], [-11.069, 4.475, 7.486], [-1.516, 4.475, 7.488], [-4.694, 4.479, 7.44], [-7.889, 4.479, 7.44], [-9.528, 1.734, 7.408], [-3.057, 1.736, 7.412], [-7.928, 2.638, 7.924], [-4.659, 2.639, 7.926], [-9.483, 5.361, 8.045], [-3.103, 5.361, 8.048], [-0.001, 1.783, 8.55], [-0.001, 5.286, 8.335], [-7.874, 4.352, 10.456], [-4.709, 4.353, 10.467], [-7.899, 2.604, 9.81], [-4.688, 2.606, 9.813], [-9.238, 1.622, 10.651], [-3.345, 1.625, 10.643], [-9.376, 5.346, 9.958], [-3.209, 5.346, 9.959], [-0.001, 5.222, 10.262], [-0.001, 1.71, 10.389], [-6.292, 5.318, 9.977], [-6.293, 1.756, 10.326], [-10.914, 2.448, 10.96], [-1.672, 2.452, 10.954], [-10.914, 4.582, 11.239], [-1.669, 4.585, 11.244], [-6.297, 5.387, 12.632], [-10.695, 2.154, 12.824], [-1.901, 2.157, 12.821], [-6.297, 2.657, 12.657], [-4.071, 3.908, 13.714], [-8.515, 3.91, 13.735], [-0.011, 0.928, 14.041], [-8.485, 1.162, 13.818], [-4.107, 1.159, 13.821], [-0.012, 3.79, 13.954], [-10.459, 5.234, 15.318], [-2.14, 5.234, 15.334], [-6.295, 5.262, 15.412], [-10.474, 2.522, 15.53], [-2.128, 2.521, 15.538], [-6.291, 2.547, 15.391], [-8.38, 3.893, 16.84], [-0.011, 3.885, 16.858], [-4.207, 3.893, 16.855], [-8.385, 1.159, 16.837], [-0.012, 1.154, 16.887], [-4.205, 1.16, 16.85], [-10.522, 2.513, 18.48], [-2.086, 2.516, 18.478], [-6.294, 2.518, 18.271], [-10.509, 5.24, 18.258], [-2.094, 5.242, 18.292], [-6.288, 5.244, 18.285], [-8.454, 1.148, 19.745], [-0.007, 1.138, 19.82], [-4.146, 1.152, 19.807], [-8.458, 3.867, 19.755], [0.0, 3.894, 19.811], [-4.139, 3.87, 19.802]]}, "structure_relaxed_in_r2scan": {"lattice_angstrom": [[0.0, 5.448, 0.0], [-12.582, 0.0, 0.0], [-0.071, 1.571, 36.643]], "species": ["Sc", "Al", "Al", "Al", "Sc", "Sc", "Al", "Al", "Al", "Al", "Al", "N", "Sc", "Al", "Sc", "Sc", "Sc", "N", "N", "N", "N", "N", "N", "N", "N", "Ga", "Ga", "Ga", "Ga", "Ga", "Ga", "Ga", "Ga", "N", "N", "N", "N", "N", "N", "N", "N", "Al", "Al", "Al", "Al", "Al", "Al", "Al", "Al", "N", "N", "N", "N", "N", "N", "N", "N", "Ga", "Ga", "Ga", "Ga", "Ga", "Ga", "Ga", "Ga", "N", "N", "N", "N", "N", "N", "N", "N", "Al", "Al", "Al", "Al", "Al", "Al", "Al", "Al", "N", "N", "N", "N", "N", "N", "N", "N", "Ga", "Ga", "Ga", "Ga", "Ga", "Ga", "Ga", "Ga", "N", "N", "N", "N", "N", "N", "N", "N", "Al", "Al", "Al", "Al", "Al", "Al", "Al", "Al", "N", "N", "N", "N", "N", "N", "N", "N", "Ga", "Ga", "Ga", "Ga", "Ga", "Ga", "Ga", "Ga", "Al", "N", "Al", "Al", "N", "N", "N", "N", "N", "N", "Al", "Al", "Al", "Al", "N", "Al", "Al", "Al", "N", "N", "Al", "Al", "N", "N", "N", "Al", "N", "Al", "N", "N", "Sc", "Sc", "Sc", "Al", "Al", "Ga", "Al", "Al", "Al", "Al", "Al", "Al", "Al", "Al", "Al", "Sc", "Sc", "Sc", "Al", "Al", "Al", "Al", "Al", "Al", "Al", "Al", "Al", "Sc", "Sc", "Sc", "Al", "Al", "Al", "Al", "Al", "Al"], "cartesian_positions_angstrom": [[-6.251, 0.954, -15.505], [-6.208, 3.672, -15.456], [-10.365, 3.655, -15.396], [-2.172, 3.704, -15.337], [-1.625, 0.978, -14.796], [-10.918, 0.932, -14.678], [-8.315, 2.272, -14.168], [-8.286, 4.97, -14.184], [-4.192, 2.299, -14.065], [-4.238, 5.095, -14.073], [0.0, 3.21, -13.848], [0.01, 1.364, -13.462], [-6.213, 3.621, -12.4], [-12.577, 5.351, -12.358], [-9.937, 3.655, -12.289], [-2.697, 3.814, -12.124], [-7.954, 0.863, -11.85], [-4.757, 2.766, -10.633], [-6.363, 5.379, -10.615], [-7.845, 2.636, -10.552], [-9.397, 5.408, -10.532], [-3.119, 5.377, -10.55], [-1.625, 2.811, -10.537], [-10.949, 2.81, -10.52], [0.012, 0.071, -10.481], [-0.013, 1.934, -9.982], [-3.167, 1.771, -9.99], [-4.716, 4.549, -9.887], [-6.2, 1.767, -9.846], [-11.021, 4.6, -9.798], [-9.504, 1.805, -9.784], [-7.862, 4.43, -9.788], [-1.548, 4.598, -9.757], [0.002, 1.843, -7.936], [-3.156, 1.813, -7.95], [-6.283, 1.79, -7.895], [-4.729, 4.538, -7.905], [-11.007, 4.562, -7.858], [-9.436, 1.805, -7.856], [-7.863, 4.511, -7.858], [-1.562, 4.561, -7.837], [-1.58, 2.719, -7.353], [-4.702, 2.719, -7.34], [-11.031, 2.733, -7.315], [-3.157, 0.016, -7.333], [0.002, 0.044, -7.307], [-6.281, 5.429, -7.304], [-7.852, 2.697, -7.295], [-9.433, 5.438, -7.284], [-9.431, -0.003, -5.404], [-11.01, 2.727, -5.421], [-6.291, 5.443, -5.417], [-7.858, 2.715, -5.412], [-3.152, 5.452, -5.431], [-4.717, 2.723, -5.437], [0.002, 0.013, -5.415], [-1.578, 2.723, -5.441], [-11.014, 4.543, -4.755], [-12.589, 1.826, -4.757], [-7.859, 4.534, -4.752], [-9.44, 1.817, -4.754], [-4.713, 4.536, -4.762], [-6.281, 1.812, -4.757], [-1.576, 4.541, -4.773], [-3.144, 1.817, -4.764], [-11.009, 4.54, -2.798], [-12.582, 1.816, -2.798], [-7.864, 4.54, -2.798], [-9.436, 1.816, -2.798], [-4.718, 4.54, -2.798], [-6.291, 1.816, -2.798], [-1.573, 4.54, -2.798], [-3.145, 1.816, -2.798], [-9.436, 0.0, -2.226], [-11.009, 2.724, -2.226], [-6.291, 5.448, -2.226], [-7.864, 2.724, -2.226], [-3.145, 5.448, -2.226], [-4.718, 2.724, -2.226], [0.0, 0.0, -2.226], [-1.573, 2.724, -2.226], [-9.436, 0.0, -0.334], [-11.009, 2.724, -0.334], [-6.291, 5.448, -0.334], [-7.864, 2.724, -0.334], [-3.145, 5.448, -0.334], [-4.718, 2.724, -0.334], [0.0, 0.0, -0.334], [-1.573, 2.724, -0.334], [-11.009, 4.54, 0.334], [-12.582, 1.816, 0.334], [-7.864, 4.54, 0.334], [-9.436, 1.816, 0.334], [-4.718, 4.54, 0.334], [-6.291, 1.816, 0.334], [-1.573, 4.54, 0.334], [-3.145, 1.816, 0.334], [-11.009, 4.54, 2.3], [-12.582, 1.816, 2.3], [-7.864, 4.54, 2.3], [-9.436, 1.816, 2.3], [-4.718, 4.54, 2.3], [-6.291, 1.816, 2.3], [-1.573, 4.54, 2.3], [-3.145, 1.816, 2.3], [-9.436, 0.0, 2.872], [-11.009, 2.724, 2.872], [-6.291, 5.448, 2.872], [-7.864, 2.724, 2.872], [-3.145, 5.448, 2.872], [-4.718, 2.724, 2.872], [0.0, 0.0, 2.872], [-1.573, 2.724, 2.872], [-9.436, -0.013, 4.778], [-10.963, 2.77, 4.729], [-6.291, 5.421, 4.775], [-7.854, 2.706, 4.786], [-3.145, 5.435, 4.778], [-4.728, 2.706, 4.786], [-0.0, 0.034, 4.764], [-1.619, 2.77, 4.729], [-11.037, 4.571, 5.454], [-12.582, 1.888, 5.468], [-7.87, 4.525, 5.45], [-9.444, 1.798, 5.403], [-4.712, 4.525, 5.45], [-6.291, 1.78, 5.445], [-1.545, 4.571, 5.454], [-3.138, 1.798, 5.404], [-6.292, 5.354, 8.025], [-6.29, 1.734, 7.426], [-11.211, 2.581, 7.617], [-1.371, 2.581, 7.618], [-11.067, 4.476, 7.478], [-1.514, 4.476, 7.478], [-4.7, 4.481, 7.428], [-7.883, 4.479, 7.428], [-9.528, 1.731, 7.401], [-3.054, 1.73, 7.402], [-7.925, 2.639, 7.934], [-4.657, 2.641, 7.933], [-9.482, 5.351, 8.063], [-3.1, 5.35, 8.063], [0.0, 1.79, 8.59], [0.001, 5.295, 8.358], [-7.888, 4.335, 10.517], [-4.694, 4.336, 10.519], [-7.892, 2.598, 9.799], [-4.691, 2.6, 9.799], [-9.231, 1.605, 10.636], [-3.346, 1.61, 10.625], [-9.382, 5.329, 9.951], [-3.202, 5.331, 9.953], [0.001, 5.19, 10.26], [-0.0, 1.697, 10.431], [-6.291, 5.326, 10.006], [-6.291, 1.776, 10.365], [-10.89, 2.454, 10.937], [-1.692, 2.456, 10.933], [-10.934, 4.583, 11.273], [-1.645, 4.585, 11.274], [-6.294, 5.371, 12.585], [-10.696, 2.157, 12.802], [-1.895, 2.162, 12.8], [-6.294, 2.644, 12.685], [-4.1, 3.914, 13.77], [-8.48, 3.915, 13.774], [-0.011, 0.931, 14.036], [-8.462, 1.171, 13.818], [-4.126, 1.173, 13.833], [-0.008, 3.77, 13.934], [-10.448, 5.233, 15.342], [-2.145, 5.236, 15.352], [-6.292, 5.27, 15.396], [-10.48, 2.516, 15.505], [-2.112, 2.518, 15.523], [-6.292, 2.551, 15.412], [-8.4, 3.889, 16.845], [-0.006, 3.879, 16.858], [-4.188, 3.894, 16.86], [-8.402, 1.166, 16.852], [-0.005, 1.175, 16.928], [-4.188, 1.169, 16.869], [-10.506, 2.52, 18.439], [-2.09, 2.525, 18.452], [-6.297, 2.523, 18.292], [-10.51, 5.242, 18.29], [-2.086, 5.246, 18.308], [-6.289, 5.247, 18.253], [-8.422, 1.165, 19.736], [-0.002, 1.141, 19.9], [-4.178, 1.175, 19.786], [-8.434, 3.872, 19.748], [0.007, 3.88, 19.855], [-4.16, 3.881, 19.797]]}}], "notes_on_the_results": {"notes": ["in its cell the two crystals have mixed, so the interface isn't abrupt: the barrier there is that of the mixed layer found, and not of the contact's own crystal and face, and the interface energy includes the heat of that reaction, as far as this thin cell and short search let it go"]}, "run_times": ["structure search with the learned potential PET-MAD, 2 runs (72 to 195 atoms): 546 to 1,272 s each on 16 vCPUs (AMD EPYC).", "r²SCAN relaxation in our DFT code (195 atoms): 437 s on 16 vCPUs (AMD EPYC).", "r²SCAN single point in our DFT code (195 atoms): 413 s on 16 vCPUs (AMD EPYC)."]}